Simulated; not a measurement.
{"formula": "Cu2O", "space_group": "I4_1/amd", "property": "band gap", "method": {"name": "HSE06, without phonons or spin–orbit coupling, but for the values that name the coupling", "program": "dft", "known_error": "In our tests on 80 compounds of Cu or Ag, HSE06 missed the measured gap by 0.35 eV on average, and was usually too narrow."}, "notes": ["HSE06's band edges were sought on its k-mesh, at points where the ground state's bands lie at or near their edges, and where its own levels pointed to a narrower gap. So a place that symmetry doesn't fix is usually taken from those bands, and is only rough.", "Coordinates of k are in the reciprocal axes of the conventional cell.", "The remaining notes are on the crystal's structure and ground state.", "r²SCAN binds monovalent Cu in oxides too weakly against divalent Cu and the metal, by about 0.1 eV for each Cu atom in our test against measurement. So it makes Cu₂O unstable against CuO and Cu, though the real one is stable."], "caution": "The crystal's structure or ground state is in some doubt; see the notes after the results.", "values": {"band_gap_eV": 1.37, "gap_type": "indirect", "valence_top_at": "near k = (0.42, 0.28, 0.61)", "conduction_bottom_at": "near k = (0.44, 0.44, 0.02)", "least_direct_gap_eV": 1.48, "least_direct_gap_at": "near k = (0.44, 0.44, 0.02)", "band_gap_with_spin_orbit_eV": 1.37}, "measured": ["Measured on Cu2O (cuprite, Pn-3m): band gap 2.0 eV.", "Measured on Cu2O (Pn-3m): band gap 2.2 eV (0 K).", "Measured on Cu2O (Pn-3m): band gap 2.17 eV (0 K, direct).", "Measured on Cu2O (Pn-3m): band gap 2.1 eV (direct).", "Measured on Cu2O (Pn-3m): band gap 2.1 eV (298 K).", "Measured on Cu2O (cubic, Pn-3m): band gap 2.17 eV (298 K)."], "structure": {"origin_choice": 2, "cell": {"a": 3.702, "c": 10.151}, "sites": [["Cu", "8e", 0, 0.25, 0.1538], ["O", "4a", 0, 0.75, 0.125]], "relaxed_in": "r²SCAN", "starting_structure": "a calculated one from the Open Quantum Materials Database"}, "ground_state": {"method": "r²SCAN", "program": "dft", "energy_above_hull_meV_per_atom": 126, "band_gap_eV": 0.36, "magnetic_order": "none"}, "notes_on_the_results": {"notes": ["Spin–orbit coupling doesn't change the gap in r²SCAN on this structure, and so is taken not to change HSE06's.", "The remaining notes are on the crystal's structure and ground state.", "The crystal's relaxation began in space group P4_32_12 with 12 atoms in the primitive cell, and ended within 0.03 Å of the higher symmetry of space group I4_1/amd.", "Another structure of this formula, a measured one (COD 9007497) in space group Pn-3m, lies 100 meV per atom below the crystal."]}, "run_times": {"this_property": ["HSE06 single point with band energies (6 atoms, 243 k-points, bands at 7 k-points): 35 s on 16 vCPUs (Intel Xeon).", "r²SCAN+SOC single point with band energies (6 atoms, 200 k-points, with a search for the band edges over many further k-points): 12 s on 16 vCPUs (AMD EPYC).", "Together these used 13 vCPU-minutes.", "Of these, the runs added for a study of the band edges with spin–orbit coupling (methods run: r²SCAN+SOC) used 3.2 vCPU-minutes.", "A calculation may also rest on runs that weren't added for it."]}}